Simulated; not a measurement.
{"formula": "VF4", "space_group": "P2_1/c", "property": "magnetic ordering temperature, exchange couplings and magnons", "method": {"name": "r²SCAN+U+rVV10 (U = 1 eV on V) fit to collinear orders' energies, with a classical Monte Carlo", "program": "The DFT code and UppASD 6.0.2", "known_error": "On oxides and fluorides with a U it was mostly too low, and came within a quarter of the measured ordering temperature for 7 of 9 in our first test but only 1 of 11 in a second, where it gave 0.1 to 2 times the measured one, and it was far too high for a ferromagnetic iodide."}, "notes": ["The couplings are from the energies of collinear orders, with the relaxed crystal held. 18 runs were made, in cells of up to 20 atoms. The k-meshes have 45 to 96 points.", "The Curie–Weiss temperature is much rougher than an ordering temperature, and can have the wrong sign where couplings compete.", "A coupling's neighbours are the number of such pairs that an atom of its first site has, on average.", "With the same couplings, quantum spins S would have mean-field and Curie–Weiss temperatures (S + 1)/S times as large as these classical ones.", "With a U the couplings and magnons may still be too strong. Classical spins order too low, which can hide that in the temperature.", "The remaining notes are on the crystal's structure and ground state.", "In our tests on five chlorides and bromides, the gap in r²SCAN with a U was up to 1.5 eV too narrow. We have tested no fluoride, whose gap may be several eV too narrow.", "r²SCAN+U+rVV10 can choose the wrong magnetic order, or give one to a crystal that really has none.", "A U can give moments to a compound with one d electron that really has none, as it does the metal SrVO₃, and VO₂, whose ions really pair."], "caution": "Some of these results are doubtful; see the notes after them.", "values": {"neel_temperature_K": 10, "mean_field_temperature_K": 24, "curie_weiss_temperature_K": -24, "model_keeps_the_order": true, "magnon_bandwidth_meV": 13, "fastest_magnon_speed_km_per_s": 4.9, "mean_spins_with_what_they_induce_μB": {"V": 1.0}, "chief_couplings": [{"pair": "V–V", "distance_Å": 3.63, "neighbours": 4, "spins": "opposed", "J_meV": -1.57}, {"pair": "V–V", "distance_Å": 4.93, "neighbours": 2, "spins": "parallel", "J_meV": 0.05}, {"pair": "V–V", "distance_Å": 5.33, "neighbours": 2, "spins": "parallel", "J_meV": -0.05}]}, "structure": {"cell": {"a": 5.205, "b": 4.931, "c": 5.333, "beta": 118.09}, "sites": [["V", "2a", 0, 0, 0], ["F", "4e", 0.1056, 0.1878, 0.3516], ["F", "4e", 0.3503, 0.6253, 0.6355]], "relaxed_in": "r²SCAN+U+rVV10 (U = 1 eV on V)", "starting_structure": "a measured one from the Crystallography Open Database"}, "ground_state": {"method": "r²SCAN+U+rVV10", "program": "dft", "energy_above_hull_meV_per_atom": 0, "magnetic_order": "antiferromagnetic"}, "notes_on_the_results": {"notes": ["They are fitted to E = −Σ J e·e over pairs of unit vectors, so a positive J favours parallel spins. There are 7 couplings, out to 7.2 Å, which take in those of longer bonds. Of the couplings, 4 are too small to tell from none, and taken as none. The fit misses the energies by 0.02 meV per spin, where those energies span 6.3 meV per spin.", "All of one atom's couplings add up to: V +6.30 meV. In such a sum each counts as positive where it favours this order. In the model, parallel spins lie 6.3 meV per spin above this order, with the structure held.", "In the model this order is stable against every small turn, so no spiral, canting or other order lies lower.", "Its layers or chains are hardly coupled, or their couplings cancel, and a lone layer or chain of such spins never quite orders. So the Monte Carlo's figure is only an estimate: the temperature at which the order spreads across the finite sample that was simulated, or across one of its layers. Whether and where the real crystal orders would depend on its anisotropy and on quantum fluctuations, which are left out.", "The magnons are from linear spin-wave theory without anisotropy. The long waves' speed in the slowest direction couldn't be settled.", "The remaining notes are on the crystal's structure and ground state.", "Its volume ends 6% smaller than in the measured structure from which it began. The calculation leaves out thermal and zero-point expansion."]}, "run_times": {"this_property": ["r²SCAN+U+rVV10 single point, 17 runs (spin-polarised): from 9 s to 35 s (both of those: 20 atoms, 48 k-points) on 16 vCPUs, summing to 6.0 min.", "r²SCAN+U+rVV10 single point (10 atoms, 96 k-points, spin-polarised): 28 s on 4 vCPUs (Intel Xeon).", "UppASD, classical Heisenberg Monte Carlo temperature scan with the model's ground state and spin waves (2 spins and 8 couplings per cell, supercells of some thousands of spins): 59 s on 16 vCPUs (AMD EPYC).", "Together these used 1.9 vCPU-hours."]}}